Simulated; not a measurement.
{"formula": "MnS", "space_group": "Fm-3m", "property": "a calculation that gave no result", "of": {"calculation": "a search for hops corrected by DFT", "settings": {"ion": "S", "by": "interstitial", "charge": 0, "directions": 1}}, "method": {"name": "a search for hops corrected by DFT, for the crystal as relaxed in r²SCAN", "program": "UPET 0.3.1, and the DFT code"}, "notes": ["The remaining notes are on the crystal's structure and ground state.", "A real form can lie above another if it is made at high pressure or temperature. DFT can also misrank two forms, as r²SCAN puts rutile above anatase, and hcp Co above bcc.", "The competing phase MnS in space group F-43m has its ions in tetrahedra, and isn't the usual form, which is rock salt.", "r²SCAN can choose the wrong magnetic order, or give one to a crystal that really has none."], "caution": "The crystal's structure or ground state is in some doubt; see the notes after the results.", "structure": {"cell": {"a": 5.168}, "sites": [["Mn", "4a", 0, 0, 0], ["S", "4b", 0.5, 0.5, 0.5]], "relaxed_in": "r²SCAN", "starting_structure": "a measured one from the Crystallography Open Database"}, "ground_state": {"method": "r²SCAN", "program": "dft", "energy_above_hull_meV_per_atom": 45, "magnetic_order": "antiferromagnetic"}, "notes_on_the_results": {"notes": ["No barrier is given for interstitial S in a neutral cell, since DFT didn't settle the interstitial in 10 steps from the learned potential's structure. The search ran in the learned potential PET-OMat, in a supercell of 64 atoms that repeats every 10.3 Å, with the crystal's lattice held. The supercell is neutral, but its interstitial may pass charge to the crystal's bands, and a real one may be charged. As the potential relaxes it in this supercell, without DFT, the interstitial can rest in several forms. Form A is a pair of S atoms 2.04 Å apart that share one S site. Form B, which is 0.39 eV higher, is at (0.25, 0.25, 0.25), with 4 Mn at 2.37 Å and 4 S at 2.76 to 2.81 Å. In r²SCAN, form A is the lowest, and form B is 0.52 eV higher. As DFT relaxed form B, an atom moved 1.0 Å, so its energy may be another form's. Energies are counted from the interstitial's lowest form, and the potential's values, in the same supercell, are in brackets. Those values, all of the potential's other figures below and the lengths of the hops come from structures that the potential relaxed and DFT didn't. The interstitial's hop calculated in r²SCAN is one from form A to form B, in which 2 atoms move together, by 1.18 and 1.02 Å, with its saddle at 0.61 eV (0.39). DFT's steps broke off before they had settled the form that is 0.52 eV higher and the saddle at 0.61 eV, so each of those energies is only the last step's, and is no result. The potential's own energies, on structures that it relaxed and DFT didn't, give 0.39 eV in this supercell. Taken as they stand, DFT's give a path in all three directions at 0.61 eV. That figure comes from a run that broke down, so it is no result. For such a defect a potential can be much farther from DFT than for a simple ion in a salt. In the supercell the potential has 0.39 eV for the saddle that limits its own easiest path, and on the same structures, with no atom moved, a second potential, MACE-MPA-0, has 0.63 eV.", "The remaining notes are on the crystal's structure and ground state.", "The crystal lies 45 meV per atom above another structure of this formula, a measured one (COD 9008854) in space group F-43m.", "In its magnetic order, a distortion strains the crystal by up to 0.4%, which is averaged out in the structure that is given.", "Without a U, the gap in r²SCAN of a compound with moments on an open d shell can be several times too narrow."]}, "run_times": {"this_calculation": ["The learned potential PET-OMat, relaxations and nudged elastic bands for an interstitial's hops, then single points of the smaller cell in MACE-MPA-0 (65 atoms, at least 2 paths, minima and saddles relaxed again with 257 atoms): 76 s on 16 vCPUs (Intel Xeon).", "The learned potential PET-OMat, finite-difference Hessian to precondition DFT's steps, 3 runs (65 atoms): 28 to 35 s each on 4 vCPUs (AMD EPYC), summing to 93 s.", "r²SCAN single point, 25 runs (65 atoms, 1 k-point, spin-polarised): 56 to 91 s each on 4 vCPUs (Intel Xeon), summing to 33 min.", "Together these used 2.7 vCPU-hours."]}}